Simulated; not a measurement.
{"formula": "Ba2SrGa2As4", "space_group": "C2/m", "property": "band gap under pressure", "method": {"name": "r²SCAN+rVV10, from cells of slightly less and more volume with the shape and atoms relaxed, at 0 K", "program": "dft", "known_error": "In our tests of r²SCAN on nine mostly stiff crystals without moments, the gap's dE/d ln V was on average 1.0 eV from the measured one and its dE/dP 7 meV per GPa, though a soft crystal's error per GPa can be many times that."}, "caution": "Some of these results are doubtful; see the notes after them.", "structure": {"cell": {"a": 16.206, "b": 4.212, "c": 7.814, "beta": 110.04}, "sites": [["Ba", "4i", 0.1275, 0, 0.5511], ["Sr", "2a", 0, 0, 0], ["Ga", "4i", 0.3325, 0, 0.0261], ["As", "4i", 0.2122, 0, 0.1787], ["As", "4i", 0.4736, 0, 0.2663]], "relaxed_in": "r²SCAN+rVV10", "starting_structure": "a calculated one from the Alexandria database"}, "values": {"gap_slope_with_pressure_meV_per_GPa": null, "gap_slope_with_log_volume_eV": null, "least_direct_gap_slope_with_log_volume_eV": 1.3, "hydrostatic_bulk_modulus_GPa": 42.7}, "ground_state": {"method": "r²SCAN+rVV10", "program": "dft", "energy_above_hull_meV_per_atom": 20, "band_gap_eV": 0.16, "magnetic_order": "none"}, "notes_on_the_results": {"notes": ["With 1% less and more volume (steps of 0.01 in ln V), and the shape and atoms relaxed, the pressure changes by +0.44 and −0.41 GPa, which is a bulk modulus of 42.7 GPa. Each 1% of volume changes a by 0.37%, b by 0.27% and c by 0.41%, and the angles too.", "The r²SCAN+rVV10 gap changes by −15 meV when squeezed and by +9 meV when stretched. Those make no single slope. The squeezed side alone gives a dE/d ln V of 1.48 eV and the stretched side 0.87, and neither counts as a result.", "The least direct gap changes by −14 meV when squeezed and by +12 meV when stretched, so its dE/d ln V is 1.30 eV and its dE/dP is −30.4 meV per GPa.", "The remaining notes are on the crystal's structure and ground state.", "In r²SCAN+rVV10, a gap as narrow as this crystal's is often half the real one, or less."]}, "run_times": {"this_property": ["r²SCAN+rVV10 relaxation in a fixed cell, 9 runs (9 atoms, 160 k-points): from 10 s (1 step) to 44 s (4 steps) on 16 vCPUs, summing to 3.1 min.", "r²SCAN+rVV10 single point with band energies, 3 runs (9 atoms, 96 k-points): from 13 s (bands at 138 k-points) to 15 s (bands at 179 k-points) on 16 vCPUs (AMD EPYC), summing to 41 s.", "Together these used 61 vCPU-minutes."]}}